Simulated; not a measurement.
{"formula": "YPdAu", "space_group": "I4mm", "property": "plasma frequency and Fermi velocity", "method": {"name": "r²SCAN", "program": "The DFT code and BoltzTraP2 26.3.1", "known_error": "In our tests on 28 metals, its plasma frequencies missed the measured ones by 13% in the median and were mostly too high, most of all in the magnets Fe and FeSn, at 1.7 and 2.6 times the measured."}, "notes": ["BoltzTraP2 interpolated the bands from 330 irreducible k-points. The sums over the Fermi surface are at 300 K, without spin–orbit coupling. The plasma frequency is Drude's, unscreened. All electrons are taken to have one mean free path λ, which isn't calculated. Correlations that make electrons heavier are left out."], "structure": {"cell": {"a": 3.66, "c": 8.965}, "sites": [["Y", "2a", 0, 0, 0], ["Pd", "2a", 0, 0, 0.3373], ["Au", "2a", 0, 0, 0.6686]], "relaxed_in": "r²SCAN", "starting_structure": "a calculated one from the Alexandria database"}, "values": {"plasma_frequency_eV": 4.25, "rms_fermi_velocity_1e5_m_per_s": 5.45, "resistivity_times_mean_free_path_1e-16_ohm_m2": 15.7, "lowest_plasma_frequency_eV": 4.04, "highest_plasma_frequency_eV": 4.64, "resistivity_times_mean_free_path_along_best_axis_1e-16_ohm_m2": 12.8, "resistivity_times_mean_free_path_along_worst_axis_1e-16_ohm_m2": 17.6}, "ground_state": {"method": "r²SCAN", "program": "dft", "energy_above_hull_meV_per_atom": 39, "magnetic_order": "none"}, "notes_on_the_results": {"notes": ["The plasma frequency is 4.04 eV in the ab plane and 4.64 along c, with a root mean square of 4.25. On their own k-mesh, these sums have 0.47 states per eV and atom at the Fermi level.", "The resistivity times λ is 17.6 × 10⁻¹⁶ Ω m² in the ab plane and 12.8 along c, with a harmonic mean of 15.7."]}, "run_times": {"this_property": ["r²SCAN single point with band energies, 3 runs (3 atoms, 864 k-points): from 9 s (bands at 117 k-points) to 13 s (bands at 320 k-points) on 4 vCPUs (AMD EPYC), summing to 34 s.", "BoltzTraP2, band interpolation and Boltzmann transport, 2 runs (3 atoms, 2 bands): 6 s (117 irreducible k-points) and 8 s (330 irreducible k-points) on 4 vCPUs (Intel Xeon).", "Together these used 3.2 vCPU-minutes."]}}